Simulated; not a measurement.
{"subject": "A step of wet etching: the Si–Cl bond of Si(OSiH₃)₃–Cl, attacked in water by water, helped by HF, with 3 further water molecules", "context": "The cluster is a free molecule that stands for one site of SiO₂ with leftover Cl, with no lattice to hold it. The etchant is met in dilute HF. Clusters and etchants are crossed systematically, so this needn't be a workable etch, and one step's rate isn't a film's etch rate.", "cluster_smiles": "[SiH3]O[Si:1](O[SiH3])(O[SiH3])[Cl:2]", "etchant_smiles": "[OH2:3].F", "numbered_atoms": "1 is the centre, 2 leaves it, and 3 or an atom like it attacks. Protons on N, O, S and halogens are free to move, so the names are of the starting forms.", "total_charge": 0, "method": {"search": "A learned potential (OrbMol-v2), with a correction for the solvent that we fitted to DFT, searched at random for the complexes, intermediates and saddles, with protons passing directly or by way of the other molecules. It kept only paths on which the named etchant breaks the named bond, though a water may bind the centre too, and which leave the cluster's other bonds whole. So an attack by another of the molecules, on another bond or on a capping group may be faster. Most of that search ran on a quicker network that we taught to copy the potential, which then refined the lowest. All structures are closed shells, so no path by way of radicals, or of the solid's own electrons and holes, was searched.", "structures_and_vibrations": "B3LYP-D4 in PySCF, in a C-PCM continuum of water with SMD's radii (but at least 2 Å for metals), then converged the lowest candidates, followed each saddle downhill to both its ends by relaxations in short steps, and gave the vibrations, by differences of its forces. Its basis is def2-SVP on H to F, and def2-TZVP on heavier atoms without the main groups' f functions, with diffuse functions on N, chalcogens and halogens. Every structure, vibration and energy here is from DFT or beyond. ", "energies": "Final energies are single points by PySCF, in the def2-TZVPD basis with density fitting, in SMD's continuum of water at 25 °C, with SMD18's radii for Br and I and at least 2 Å for each metal. Elements past Kr have def2's scalar-relativistic core potentials, and there is no other relativity, no spin–orbit coupling and no counterpoise correction. The second continuum is C-PCM, with 1.2 times the van der Waals radii (1.32 Å for H, and at least 2.4 Å for metals) and no surface tensions. The values in a vacuum are on the same structures. There most ions with two or more negative charges don't bind their last electrons, which only the basis holds in. CCSD(T) is a composite estimate of its basis limit in a vacuum, with ωB97M-V's solvation energy added: Hartree–Fock in quadruple zeta, MP2's correlation extrapolated from triple and quadruple zeta (both by PySCF), and Psi4's DLPNO-CCSD(T) less its local MP2 in triple zeta, with its normal cut-offs, but for a tight one on pairs and looser ones on triples. The bases are jun-cc-pV(n+d)Z for H, B to F and Al to Cl, cc-pwCVnZ for the d block, and aug-cc-pwCVnZ less its highest diffuse shell for the heavier p block, with core potentials from Cu on. The d block's outer cores and the heavier p block's d shells are correlated, and other cores are frozen. On 14 small reactions of ours, the local approximation was 0.014 eV (0.6% of their mean size) from canonical CCSD(T) on average, and at most 0.04 eV (3%), and bound every complex a little too weakly.", "charges_and_bond_orders": "Charges, Wiberg's bond orders (both in intrinsic atomic orbitals) and frontier levels are ωB97M-V's in SMD. Atoms are numbered by their lines in that point's own structure, and angles are in degrees.", "free_energies": "A free energy adds to each method's energy the zero-point and thermal terms of a rigid rotor and harmonic oscillator, with Grimme's free-rotor entropy for soft modes, at 1 mol/L. Each state is the lowest arrangement that was found for it, with no symmetry number or entropy of conformers, so values are for one bond. Changes of conformer and of hydrogen bonds, the moves of protons away from an intermediate's centre or within the reactants' and products' complexes, and a metal's uptake of water are all taken to be fast.", "barriers_and_rates": "The barrier is the largest rise in free energy along the path, from the separate reactants, their complex, or any intermediate that is reached before that rise's top. B3LYP-D4, with estimated thermal terms, judges which minima off the path are so reached. But where such a minimum seemed deep enough to raise the barrier, and its way in lay within about 30 kJ/mol of that top, ωB97M-V at 25 °C settles it for all methods. Every method's barrier is along the path that is lowest by ωB97M-V, which needn't be its own lowest. Rates are Eyring's, with no tunnelling or recrossing. The continuum is that of pure water at 25 °C at every temperature, which is a rough stand-in for a hot or concentrated bath, and its own entropy is counted in the energy. Bringing molecules together costs a gas's entropy here, so a barrier from the separate reactants probably grows too fast with temperature, by roughly 15 kJ/mol in 100 K, and these rates give no reliable activation energy."}, "known_errors": "These calculations missed their check against measurements, in every method. On 31 measured rates of molecules in water, ωB97M-V's barriers are 13 kJ/mol (17%) off on average, which is over a hundredfold in rate. It orders 49 of 53 clearly different pairs of molecules' rates rightly, but its differences are about as far off as the measured ones are large. Against 19 etch rates of Si, Ge and their compounds, each taken as one site's barrier, it's 27 kJ/mol (30%) off, and orders only 16 of 21 clear pairs rightly, so it doesn't predict selectivities. Its 22 activation energies are 30 kJ/mol (51%) too low on average. No molecule tested an oxidation, fluoride's attack on Si, or any bond of Si or Ge but Si–O, and nothing tested HfO₂, ZrO₂, a low-k film or any III–V compound but AlN. Water's own path also runs in such a bath, so a barrier above water's doesn't mean that this etchant slows the step. In our own tests, three new searches in place of the one, with an earlier and less thorough way of following them up, moved 102 barriers by 4 kJ/mol (6%) on average, 13 of them by over 10, and by at most 26. Converging and vibrating the structures again in a triple-zeta basis on every atom moved 21 smaller cases' barriers by 1.2 kJ/mol (1.4%) on average, and by at most 4. The forces leave out the grid's response. Adding it, on a finer grid, moved 34 structures' free energies by 0.3 kJ/mol on average (0.4% of a typical barrier), and by at most 3.", "separate_reactants": {"about": "The zero of every level is the cluster alone at 1 mol/L, and the etchant together with its waters at 1 mol/L, each in the continuum.", "cluster": {"centre": "Si3", "centre's_charge": 1.79, "centre's_neighbours": [{"atoms": "Si3–Cl4", "group": "Cl, which leaves", "length_ang": 2.071, "bond_order": 0.84, "charge": -0.37, "hydrogen_bonds_accepted": 0}, {"atoms": "Si3–O2", "group": "O(Si)", "length_ang": 1.607, "bond_order": 0.74, "charge": -1.01, "hydrogen_bonds_accepted": 0, "angle_from_the_leaving_atom": 108}, {"atoms": "Si3–O5", "group": "O(Si)", "length_ang": 1.607, "bond_order": 0.75, "charge": -1.01, "hydrogen_bonds_accepted": 0, "angle_from_the_leaving_atom": 108}, {"atoms": "Si3–O7", "group": "O(Si)", "length_ang": 1.606, "bond_order": 0.75, "charge": -1.01, "hydrogen_bonds_accepted": 0, "angle_from_the_leaving_atom": 109}], "highest_filled_eV": -11.166, "lowest_empty_eV": 0.632, "imaginary_modes_counted_as_real_per_cm": ["17i", "7i"]}, "etchant_with_its_waters": {"molecules": "HF + 4 H₂O", "highest_filled_eV": -11.544, "imaginary_modes_counted_as_real_per_cm": ["13i"]}}, "mechanism": "associative: the centre takes a new group, and the bond breaks afterwards", "lowest_path_found": [{"point": "the reactants' complex", "molecules": "Si₄H₉O₃Cl + HF + 4 H₂O", "free_energy_at_25_C_kJ_per_mol": {"ωB97M-V": 34.8, "PBE0-D3(BJ)": 34.2, "r²SCAN-D4": 31.7, "LC-ωPBE-D3(BJ)": 34.5, "ωB97M-V in C-PCM": 43.1}, "energy_without_thermal_terms_by_ωB97M-V_kJ_per_mol": -33.1, "centre": "Si3", "centre's_charge": 1.77, "centre's_neighbours": [{"atoms": "Si3–Cl8", "group": "Cl, which leaves", "length_ang": 2.068, "bond_order": 0.85, "charge": -0.36, "hydrogen_bonds_accepted": 0}, {"atoms": "Si3–O2", "group": "O(Si)", "length_ang": 1.6, "bond_order": 0.76, "charge": -1.0, "hydrogen_bonds_accepted": 0, "angle_from_the_leaving_atom": 109}, {"atoms": "Si3–O4", "group": "O(Si)", "length_ang": 1.611, "bond_order": 0.74, "charge": -1.01, "hydrogen_bonds_accepted": 0, "angle_from_the_leaving_atom": 108}, {"atoms": "Si3–O6", "group": "O(Si)", "length_ang": 1.617, "bond_order": 0.74, "charge": -1.0, "hydrogen_bonds_accepted": 1, "angle_from_the_leaving_atom": 109}], "imaginary_modes_counted_as_real_per_cm": ["20i"]}, {"point": "saddle 1", "what": "Between the two ends of its descents, Si3–O9 forms.", "unstable_mode_per_cm": "137i", "that_mode_mostly_changes": ["Si3–O9"], "free_energy_at_25_C_kJ_per_mol": {"ωB97M-V": 54.1, "PBE0-D3(BJ)": 62.6, "r²SCAN-D4": 56.9, "LC-ωPBE-D3(BJ)": 61.1, "ωB97M-V in C-PCM": 58.8}, "energy_without_thermal_terms_by_ωB97M-V_kJ_per_mol": -19.8, "centre": "Si3", "centre's_charge": 1.76, "centre's_neighbours": [{"atoms": "Si3–Cl8", "group": "Cl, which leaves", "length_ang": 2.16, "bond_order": 0.71, "charge": -0.44, "hydrogen_bonds_accepted": 0}, {"atoms": "Si3–O2", "group": "O(Si)", "length_ang": 1.634, "bond_order": 0.7, "charge": -1.0, "hydrogen_bonds_accepted": 1, "angle_from_the_leaving_atom": 99}, {"atoms": "Si3–O4", "group": "O(Si)", "length_ang": 1.615, "bond_order": 0.74, "charge": -1.0, "hydrogen_bonds_accepted": 0, "angle_from_the_leaving_atom": 100}, {"atoms": "Si3–O6", "group": "O(Si)", "length_ang": 1.614, "bond_order": 0.75, "charge": -1.0, "hydrogen_bonds_accepted": 0, "angle_from_the_leaving_atom": 98}, {"atoms": "Si3–O9", "group": "OH₂", "length_ang": 2.329, "bond_order": 0.19, "charge": -0.74, "hydrogen_bonds_accepted": 0, "angle_from_the_leaving_atom": 178}]}, {"point": "intermediate 1", "what": "an adduct", "molecules": "Si₄H₁₁O₄Cl + HF + 3 H₂O", "free_energy_at_25_C_kJ_per_mol": {"ωB97M-V": 49.1, "PBE0-D3(BJ)": 54.1, "r²SCAN-D4": 47.7, "LC-ωPBE-D3(BJ)": 54.5, "ωB97M-V in C-PCM": 55.2}, "energy_without_thermal_terms_by_ωB97M-V_kJ_per_mol": -30.2, "centre": "Si3", "centre's_charge": 1.79, "centre's_neighbours": [{"atoms": "Si3–Cl8", "group": "Cl, which leaves", "length_ang": 2.343, "bond_order": 0.53, "charge": -0.54, "hydrogen_bonds_accepted": 0}, {"atoms": "Si3–O2", "group": "O(Si)", "length_ang": 1.651, "bond_order": 0.69, "charge": -1.0, "hydrogen_bonds_accepted": 1, "angle_from_the_leaving_atom": 91}, {"atoms": "Si3–O4", "group": "O(Si)", "length_ang": 1.629, "bond_order": 0.73, "charge": -1.01, "hydrogen_bonds_accepted": 0, "angle_from_the_leaving_atom": 91}, {"atoms": "Si3–O6", "group": "O(Si)", "length_ang": 1.631, "bond_order": 0.72, "charge": -1.01, "hydrogen_bonds_accepted": 0, "angle_from_the_leaving_atom": 90}, {"atoms": "Si3–O9", "group": "OH₂", "length_ang": 1.867, "bond_order": 0.42, "charge": -0.7, "hydrogen_bonds_accepted": 0, "angle_from_the_leaving_atom": 178}]}, {"point": "saddle 2", "what": "Between the two ends of its descents, Si3–Cl8 breaks and H24 moves from O9 to O12.", "unstable_mode_per_cm": "48i", "that_mode_mostly_changes": ["Si3–Cl8"], "free_energy_at_25_C_kJ_per_mol": {"ωB97M-V": 48.6, "PBE0-D3(BJ)": 53.9, "r²SCAN-D4": 46.0, "LC-ωPBE-D3(BJ)": 55.9, "ωB97M-V in C-PCM": 52.8}, "energy_without_thermal_terms_by_ωB97M-V_kJ_per_mol": -30.0, "note": "By ωB97M-V, with the thermal terms, it lies under a neighbouring minimum, and so is no barrier from that side.", "centre": "Si3", "centre's_charge": 1.85, "centre's_neighbours": [{"atoms": "Si3–Cl8", "group": "Cl, which leaves", "length_ang": 2.624, "bond_order": 0.31, "charge": -0.64, "hydrogen_bonds_accepted": 0}, {"atoms": "Si3–O2", "group": "O(Si)", "length_ang": 1.638, "bond_order": 0.71, "charge": -1.0, "hydrogen_bonds_accepted": 1, "angle_from_the_leaving_atom": 86}, {"atoms": "Si3–O4", "group": "O(Si)", "length_ang": 1.613, "bond_order": 0.76, "charge": -1.0, "hydrogen_bonds_accepted": 0, "angle_from_the_leaving_atom": 86}, {"atoms": "Si3–O6", "group": "O(Si)", "length_ang": 1.614, "bond_order": 0.75, "charge": -1.0, "hydrogen_bonds_accepted": 0, "angle_from_the_leaving_atom": 86}, {"atoms": "Si3–O9", "group": "OH₂", "length_ang": 1.784, "bond_order": 0.48, "charge": -0.71, "hydrogen_bonds_accepted": 0, "angle_from_the_leaving_atom": 178}], "other_changing_bonds": [{"atoms": "O9–H24", "length_ang": 1.044, "bond_order": 0.61}, {"atoms": "O12–H24", "length_ang": 1.474, "bond_order": 0.22}]}, {"point": "the products' complex", "molecules": "Si₄H₁₀O₄ + Cl⁻ + HF + H₃O⁺ + 2 H₂O", "free_energy_at_25_C_kJ_per_mol": {"ωB97M-V": 1.1, "PBE0-D3(BJ)": -5.5, "r²SCAN-D4": -12.8, "LC-ωPBE-D3(BJ)": 4.3, "ωB97M-V in C-PCM": 7.2}, "energy_without_thermal_terms_by_ωB97M-V_kJ_per_mol": -73.9, "centre": "Si3", "centre's_charge": 1.95, "centre's_neighbours": [{"atoms": "Si3–Cl8", "group": "Cl, which leaves", "length_ang": 4.19, "bond_order": 0, "charge": -0.73, "hydrogen_bonds_accepted": 3}, {"atoms": "Si3–O2", "group": "O(Si)", "length_ang": 1.612, "bond_order": 0.75, "charge": -1.01, "hydrogen_bonds_accepted": 0}, {"atoms": "Si3–O4", "group": "O(Si)", "length_ang": 1.612, "bond_order": 0.75, "charge": -1.01, "hydrogen_bonds_accepted": 0}, {"atoms": "Si3–O6", "group": "O(Si)", "length_ang": 1.638, "bond_order": 0.7, "charge": -1.01, "hydrogen_bonds_accepted": 1}, {"atoms": "Si3–O11", "group": "OH", "length_ang": 1.635, "bond_order": 0.73, "charge": -0.87, "hydrogen_bonds_accepted": 1}], "imaginary_modes_counted_as_real_per_cm": ["26i"]}], "barrier": {"at_25_C_kJ_per_mol": {"ωB97M-V": 54.1, "PBE0-D3(BJ)": 62.6, "r²SCAN-D4": 56.9, "LC-ωPBE-D3(BJ)": 61.1, "ωB97M-V in C-PCM": 58.8}, "range_over_the_methods_kJ_per_mol": 8.5, "that_range_as_percent_of_ωB97M-V's_barrier": 16, "by_ωB97M-V_it_runs": "from the separate reactants to saddle 1", "its_parts_by_ωB97M-V_kJ_per_mol": {"energy_in_a_vacuum": -7.6, "the_continuum": -12.2, "zero_point_energy": 11.2, "thermal_enthalpy": -1.5, "minus_T_times_entropy": 64.1}, "the_same_rise_by_the_structures'_B3LYP-D4_kJ_per_mol": 63.1}, "rates": [{"celsius": 25, "barrier_by_ωB97M-V_kJ_per_mol": 54.1, "log10_of_the_rate_per_second_with_1_mol_per_L_of_etchant": {"ωB97M-V": 3.3, "PBE0-D3(BJ)": 1.8, "r²SCAN-D4": 2.8, "LC-ωPBE-D3(BJ)": 2.1, "ωB97M-V in C-PCM": 2.5}, "log10_of_the_dilute_rate_constant_from_the_separate_reactants_by_ωB97M-V_L_per_mol_s": 3.3}, {"celsius": 80, "barrier_by_ωB97M-V_kJ_per_mol": 65.6, "log10_of_the_rate_per_second_with_1_mol_per_L_of_etchant": {"ωB97M-V": 3.2, "PBE0-D3(BJ)": 1.9, "r²SCAN-D4": 2.7, "LC-ωPBE-D3(BJ)": 2.1, "ωB97M-V in C-PCM": 2.5}}], "another_path": {"mechanism": "direct: no adduct of the new group was found to lie on the path", "points": ["the reactants' complex", {"point": "saddle 3", "what": "Between the two ends of its descents, Si3–O11 forms, Si3–Cl8 breaks, H25 moves from F10 to O13 and H26 moves from O11 to F10.", "unstable_mode_per_cm": "139i", "that_mode_mostly_changes": ["Si3–O11"], "free_energy_at_25_C_kJ_per_mol": {"ωB97M-V": 59.7, "PBE0-D3(BJ)": 65.7, "r²SCAN-D4": 60.8, "LC-ωPBE-D3(BJ)": 63.2, "ωB97M-V in C-PCM": 64.8}, "energy_without_thermal_terms_by_ωB97M-V_kJ_per_mol": -5.2, "centre": "Si3", "centre's_charge": 1.76, "centre's_neighbours": [{"atoms": "Si3–Cl8", "group": "Cl, which leaves", "length_ang": 2.169, "bond_order": 0.7, "charge": -0.44, "hydrogen_bonds_accepted": 0}, {"atoms": "Si3–O2", "group": "O(Si)", "length_ang": 1.611, "bond_order": 0.75, "charge": -1.0, "hydrogen_bonds_accepted": 0, "angle_from_the_leaving_atom": 99}, {"atoms": "Si3–O4", "group": "O(Si)", "length_ang": 1.63, "bond_order": 0.71, "charge": -1.0, "hydrogen_bonds_accepted": 1, "angle_from_the_leaving_atom": 99}, {"atoms": "Si3–O6", "group": "O(Si)", "length_ang": 1.615, "bond_order": 0.75, "charge": -1.0, "hydrogen_bonds_accepted": 0, "angle_from_the_leaving_atom": 99}, {"atoms": "Si3–O11", "group": "OH₂", "length_ang": 2.32, "bond_order": 0.19, "charge": -0.74, "hydrogen_bonds_accepted": 0, "angle_from_the_leaving_atom": 177}], "other_changing_bonds": [{"atoms": "F10–H25", "length_ang": 1.083, "bond_order": 0.46}, {"atoms": "O13–H25", "length_ang": 1.279, "bond_order": 0.36}], "other_imaginary_modes_counted_as_real_per_cm": ["31i"]}, "the products' complex"], "barrier_at_25_C_kJ_per_mol": {"ωB97M-V": 59.7, "PBE0-D3(BJ)": 65.7, "r²SCAN-D4": 60.8, "LC-ωPBE-D3(BJ)": 63.2, "ωB97M-V in C-PCM": 64.8}}, "net_reaction": {"about": "That bond's reaction with the neutral reagent, between separate molecules in the continuum with no explicit water, each at 1 mol/L but for water, which is pure. Against eight measured equilibria, ωB97M-V's net reactions are 28 kJ/mol (109%) too favourable for the four in which HF replaces a borate's OH, and 6 (47%) off on average for the rest.", "smiles": "O + [SiH3]O[Si](Cl)(O[SiH3])O[SiH3] >> Cl + O[Si](O[SiH3])(O[SiH3])O[SiH3]", "free_energy_at_25_C_kJ_per_mol": {"ωB97M-V": -9.4, "PBE0-D3(BJ)": -4.8, "r²SCAN-D4": -9.9, "LC-ωPBE-D3(BJ)": -7.4, "CCSD(T)": -8.7, "ωB97M-V in C-PCM": -14.8}, "energy_without_thermal_terms_by_ωB97M-V_kJ_per_mol": 0.1}, "other_saddles_or_held_points": {"about": "These are the structures' own B3LYP-D4 energies, with no thermal terms, above the reactants' complex. None is on the paths above.", "list": [{"between": ["the reactants' complex", "an adduct"], "is_a_saddle": true, "energy_kJ_per_mol": 18.5, "changing_bonds_ang": ["Si–F 2.23", "F–H 1.42", "O–H 1.04"]}]}, "starts_in_the_search": 9899, "series": ["Si–Cl, with OH or OSiH₃ on the centre, in which what changes is the number of OSiH₃ groups on the centre", "Si(OSiH₃)₃–Cl with each etchant"], "structures_ang": {"the separate cluster": ["Si -2.147 -0.123 1.710", "O -0.904 -0.178 0.624", "Si 0.536 0.230 0.038", "Cl 1.531 1.336 1.479", "O 0.398 1.128 -1.287", "Si -0.341 2.349 -2.125", "O 1.414 -1.072 -0.302", "Si 2.034 -2.541 0.139", "H -3.301 0.547 1.069", "H -2.501 -1.512 2.077", "H -1.717 0.632 2.909", "H 0.199 3.647 -1.661", "H -0.042 2.149 -3.559", "H -1.802 2.292 -1.888", "H 2.637 -3.148 -1.068", "H 3.063 -2.338 1.184", "H 0.944 -3.398 0.659"], "the reactants' complex": ["Si -2.914 0.848 -1.419", "O -1.470 0.950 -0.619", "Si -0.403 1.600 0.380", "O 1.037 1.779 -0.321", "Si 1.917 2.494 -1.534", "O -0.258 0.665 1.691", "Si 0.539 0.534 3.151", "Cl -1.075 3.466 0.968", "O 0.507 -1.232 -2.374", "F -1.770 -2.265 -1.256", "O -1.424 -2.017 1.102", "O 1.072 -2.797 1.547", "O 2.265 -1.171 -0.274", "H -3.825 -0.042 -0.668", "H -3.499 2.207 -1.506", "H -2.656 0.320 -2.774", "H 1.448 1.973 -2.839", "H 1.729 3.961 -1.471", "H 3.334 2.137 -1.312", "H 1.975 0.289 2.895", "H -0.071 -0.601 3.871", "H 0.361 1.794 3.907", "H 0.295 -0.354 -2.727", "H 1.635 -1.147 -1.038", "H -0.343 -1.573 -2.021", "H -1.632 -2.149 -0.232", "H -1.347 -1.067 1.308", "H -0.508 -2.381 1.290", "H 1.556 -2.235 0.885", "H 1.274 -3.713 1.303", "H 2.248 -0.272 0.088"], "saddle 1": ["Si 0.099 -2.733 -1.280", "O -0.344 -1.181 -0.874", "Si -0.258 0.307 -1.544", "O -1.215 1.420 -0.871", "Si -2.735 2.066 -0.897", "O 1.135 0.745 -2.232", "Si 2.612 1.428 -1.925", "Cl -1.370 -0.077 -3.355", "O 0.955 0.778 0.388", "F 0.087 -2.414 2.922", "O 2.174 -1.466 1.363", "O -0.873 1.472 2.421", "O -1.528 -1.087 1.725", "H -0.863 -3.284 -2.260", "H 1.460 -2.717 -1.862", "H 0.066 -3.524 -0.034", "H -2.884 2.960 -2.068", "H -3.747 0.987 -0.948", "H -2.888 2.843 0.355", "H 3.437 0.544 -1.073", "H 2.460 2.763 -1.306", "H 3.265 1.575 -3.247", "H 0.350 1.094 1.091", "H 1.406 -0.020 0.762", "H -0.621 -1.854 2.427", "H 2.948 -1.272 1.914", "H 1.524 -1.873 1.973", "H -1.513 2.191 2.294", "H -0.539 1.583 3.325", "H -1.389 -0.151 2.018", "H -1.211 -1.104 0.798"], "intermediate 1": ["Si -0.411 -2.721 -1.431", "O -0.374 -1.227 -0.698", "Si -0.095 0.330 -1.171", "O -1.193 1.478 -0.805", "Si -2.640 2.125 -1.260", "O 1.297 0.653 -1.956", "Si 2.704 1.500 -1.799", "Cl -1.145 -0.079 -3.225", "O 0.724 0.704 0.464", "F 0.594 -2.471 3.009", "O 2.317 -1.128 1.355", "O -0.959 1.287 2.455", "O -1.297 -1.408 1.971", "H -1.758 -3.020 -1.962", "H 0.607 -2.802 -2.500", "H -0.086 -3.688 -0.356", "H -2.514 2.880 -2.527", "H -3.677 1.076 -1.388", "H -3.024 3.059 -0.174", "H 3.606 0.834 -0.830", "H 2.425 2.884 -1.348", "H 3.346 1.529 -3.133", "H 0.121 0.991 1.206", "H 1.360 0.000 0.834", "H -0.236 -2.022 2.587", "H 3.081 -0.776 1.837", "H 1.814 -1.660 2.010", "H -1.662 1.925 2.251", "H -0.579 1.578 3.300", "H -1.302 -0.465 2.260", "H -1.043 -1.362 1.023"], "saddle 2": ["Si -1.881 1.419 -1.102", "O -0.860 0.249 -0.494", "Si 0.611 -0.370 -0.860", "O 0.709 -1.946 -1.191", "Si 0.438 -3.128 -2.316", "O 1.793 0.673 -1.202", "Si 2.525 1.598 -2.360", "Cl -0.106 -0.075 -3.367", "O 1.151 -0.589 0.826", "F -0.123 -2.396 2.216", "O -1.509 1.196 3.476", "O 0.931 1.484 2.236", "O -1.956 -0.932 1.858", "H -2.602 1.932 0.089", "H -1.114 2.519 -1.721", "H -2.863 0.840 -2.040", "H -0.977 -3.150 -2.744", "H 1.342 -2.982 -3.476", "H 0.750 -4.401 -1.620", "H 3.666 2.250 -1.671", "H 1.614 2.644 -2.871", "H 3.046 0.763 -3.463", "H 0.780 -1.359 1.338", "H 1.097 0.255 1.439", "H -0.986 -1.774 2.104", "H -2.125 1.937 3.352", "H -1.498 1.030 4.433", "H 1.631 1.599 2.897", "H 0.084 1.431 2.742", "H -1.869 -0.179 2.501", "H -1.701 -0.539 0.994"], "the products' complex": ["Si -1.292 0.457 2.790", "O -0.602 1.127 1.448", "Si -0.259 1.072 -0.126", "O -0.215 2.563 -0.736", "Si -0.381 4.198 -0.579", "O -1.392 0.213 -0.939", "Si -2.718 0.550 -1.898", "Cl 1.850 -1.656 -2.508", "O 3.628 -2.582 -0.113", "F 0.021 -2.935 1.432", "O 1.184 0.318 -0.273", "O -0.633 -2.524 -0.815", "O 2.082 -1.404 1.494", "H -1.885 1.551 3.591", "H -0.247 -0.238 3.575", "H -2.343 -0.503 2.378", "H -0.580 4.541 0.849", "H 0.847 4.843 -1.094", "H -1.554 4.629 -1.373", "H -2.262 1.132 -3.179", "H -3.600 1.505 -1.189", "H -3.409 -0.736 -2.123", "H 3.183 -2.335 -0.963", "H 4.517 -2.195 -0.162", "H -0.278 -2.761 0.422", "H 1.749 -0.650 0.911", "H 1.405 -0.211 -1.089", "H 0.178 -2.396 -1.374", "H -1.069 -1.645 -0.833", "H 2.781 -1.903 0.895", "H 1.297 -2.026 1.584"], "saddle 3": ["Si 1.336 -1.125 2.291", "O 0.022 -0.647 1.408", "Si -0.948 0.597 1.076", "O -0.692 1.313 -0.366", "Si -1.546 2.176 -1.502", "O -2.455 0.655 1.655", "Si -3.419 1.384 2.785", "Cl -0.034 2.095 2.350", "O 2.134 1.157 -0.890", "F -0.155 -2.008 -1.934", "O -1.941 -1.074 -0.192", "O 3.862 -2.229 -3.086", "O 2.041 -1.505 -1.223", "H 1.045 -0.975 3.736", "H 1.574 -2.549 1.972", "H 2.520 -0.314 1.930", "H -0.597 2.499 -2.588", "H -2.665 1.351 -2.012", "H -2.074 3.413 -0.883", "H -4.770 0.800 2.629", "H -3.468 2.844 2.544", "H -2.902 1.110 4.145", "H 1.192 1.341 -0.708", "H 2.596 1.398 -0.072", "H 0.855 -1.774 -1.618", "H -1.320 -1.425 -0.874", "H -2.740 -0.812 -0.673", "H 4.238 -3.108 -2.917", "H 3.473 -2.297 -3.972", "H 2.130 -0.520 -1.099", "H 2.706 -1.771 -1.912"]}, "run_times": ["search by a learned potential (OrbMol-v2) plus a model of solvation (31 atoms): 641 s on 32 vCPUs (AMD EPYC).", "convergence of saddles, with the descents to their ends, by B3LYP-D4 in C-PCM water, in PySCF, 4 runs (31 atoms): 948 to 3,217 s each on 16 vCPUs (AMD EPYC, Intel Xeon).", "relaxation of the lowest candidates by B3LYP-D4 in C-PCM water, in PySCF, 5 runs (31 atoms): 138 to 1,663 s each on 16 vCPUs (AMD EPYC).", "vibrations by B3LYP-D4 in C-PCM water, in PySCF, 6 runs (31 atoms): 828 to 1,011 s each on 32 vCPUs (AMD EPYC, Intel Xeon).", "search by a learned potential (OrbMol-v2) plus a model of solvation, 3 runs (14 to 18 atoms): 213 to 386 s each on 16 vCPUs (AMD EPYC).", "relaxation of the lowest candidates by B3LYP-D4 in C-PCM water, in PySCF, 2 runs (17 to 18 atoms): 188 to 395 s each on 8 vCPUs (AMD EPYC).", "vibrations by B3LYP-D4 in C-PCM water, in PySCF, 2 runs (17 to 18 atoms): 233 to 315 s each on 16 vCPUs (AMD EPYC).", "relaxation of the lowest candidates by B3LYP-D4 in C-PCM water, in PySCF, 3 runs (2 to 14 atoms): 16 to 144 s each on 4 vCPUs (AMD EPYC).", "vibrations by B3LYP-D4 in C-PCM water, in PySCF, 3 runs (2 to 14 atoms): 7 to 233 s each on 4 vCPUs (AMD EPYC).", "search by a learned potential (OrbMol-v2) plus a model of solvation, 2 runs (2 to 3 atoms): 9 to 10 s each on 4 vCPUs (AMD EPYC).", "def2-TZVPD single points in PySCF, in four functionals in SMD water, and in ωB97M-V also in C-PCM and a vacuum, 6 runs (31 atoms): 645 to 794 s each on 8 vCPUs (AMD EPYC).", "def2-TZVPD single points in PySCF, in four functionals in SMD water, and in ωB97M-V also in C-PCM and a vacuum, 5 runs (2 to 18 atoms): 9 to 286 s each on 4 vCPUs (AMD EPYC)."]}